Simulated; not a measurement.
{"formula": "CaMg6Ni6", "space_group": "Immm", "property": "optical response and colour of a metal", "method": {"name": "r²SCAN", "program": "dft", "known_error": "In our tests on 21 metals, its reflectance near 633 nm missed the measured one by 4 percentage points in the median, but by 19 to 28 in copper, TiN and AuAl₂, and in an earlier test by 38 in VN."}, "notes": ["The spectrum is that of independent particles, without local fields or spin–orbit coupling. The free electrons' damping isn't calculated, but taken as 0.1 eV. The transitions between bands are smeared by 0.1 eV, and their lifetimes, which would smooth peaks and dips, are left out.", "A reflectance is a flat surface's at normal incidence, and the colour is that of its mirror reflection in daylight. They and ε are means over polarisations. The film is free-standing and has that mean ε, and the sunlight is AM1.5G. The sphere is far smaller than the wavelength, and a value for a range is a mean over photon energy. The dip is the lowest clear local minimum from 390 to 750 nm, and its place is only rough.", "The lowest plasmon is taken as the first energy at which ε₁ rises through zero with an ε₂ under 2, or under 5 if that zero is sharp. The strongest peak of energy loss can lie far higher. Over 8 eV ε₁ often grazes zero, so the plasmon can be many eV wide, and another zero could have counted. Its energy hasn't been tested against measurement."], "structure": {"cell": {"a": 5.106, "b": 8.757, "c": 8.93}, "sites": [["Ca", "2a", 0, 0, 0], ["Mg", "4g", 0, 0.3323, 0], ["Mg", "4i", 0, 0, 0.3464], ["Mg", "4j", 0.5, 0, 0.187], ["Ni", "4h", 0, 0.2632, 0.5], ["Ni", "8k", 0.25, 0.25, 0.25]], "relaxed_in": "r²SCAN", "starting_structure": "a calculated one from the Alexandria database"}, "values": {"unscreened_plasma_energy_of_free_electrons_eV": 4.21, "least_unscreened_plasma_energy_over_polarisations_eV": 3.52, "polarisation_of_plasmon_and_onset": "along b", "lowest_plasmon_eV": 10.95, "interband_onset_eV": null, "reflectance_percent": {"450 nm": 49, "550 nm": 54, "633 nm": 62, "650 nm": 63}, "permittivity_at_633_nm": {"ε1": -8.1, "ε2": 14}, "dip_in_reflectance": {"wavelength_nm": 480, "reflectance_percent": 44}, "interband_ε2": {"0.5 eV": 67, "0.75 eV": 40, "1 eV": 30, "1.25 eV": 26, "1.5 eV": 22, "2 eV": 14, "3 eV": 16, "5 eV": 3.5}, "plasmonic_quality_−ε1/ε2_at_633_nm": 0.56, "colour_CIELAB": {"L*": 79, "a*": 7, "b*": 6, "C*": 9}, "sunlight_absorbed_by_an_opaque_piece_percent": 36, "daylight_through_a_10_nm_film_percent": 34, "width_of_hyperbolic_range_eV": 0.0, "absorption_of_a_small_sphere_in_water_um2_per_um3": {"400 to 700 nm": 19, "700 to 1350 nm": 5.4}, "mean_interband_ε2_from_800_to_2500_nm": 35}, "ground_state": {"method": "r²SCAN", "program": "dft", "energy_above_hull_meV_per_atom": 56, "magnetic_order": "none"}, "notes_on_the_results": {"notes": ["The free electrons' plasma energy is 4.21 eV (3.5 along a, 5.2 along b and 3.7 along c). The plasmon is given for light polarised along b, where the crystal conducts best. That polarisation's ε₁ first rises through zero at 2.51 eV, but with an ε₂ of 10 that is too damped to count as a plasmon. The lowest zero that is sharp, or has little loss, is the plasmon at 10.95 eV.", "Up to 8 eV, the mean ε₂ of the transitions between bands has a local peak of 18 at 2.9 eV. For light polarised along b, the ε₂ of the transitions between bands is already over 1 at 0.3 eV, the lowest energy that is looked at, so no onset is given. A clear window, in which it stays under 1 just above the plasmon, is looked for only where the plasmon lies under 5 eV.", "At 633 nm, depending on the polarisation, it reflects 60% along a, 63% along b and 63% along c, a contrast of 3 points.", "Between 0.5 and 5 eV, a small sphere of it in water absorbs with its most prominent peak at 2.40 eV, where its cross-section for each volume is 25 μm² per μm³ and ε is −1.7 + 9.5i for the polarisation that absorbs most. By 5 eV that cross-section has risen further, to 150. The sphere's plasmon needs ε₁ near −3.5 and a small ε₂.", "From 2.66 eV to 2.88 eV, ε₁ is negative for one polarisation and positive for another, and that is the widest of several such stretches. But to count as hyperbolic it has to be larger in size than ε₂ in both, and no such range is 0.05 eV wide. Within that stretch it comes nearest at 2.83 eV, where ε is −2.0 + 16i along a, 2.5 + 20i along b and −1.8 + 16i along c."]}, "run_times": {"this_property": ["r²SCAN single point with independent-particle optics (13 atoms, 320 k-points, 80-point k-mesh for the optics, 187 bands, k·p interpolation between the k-points): 2.4 min on 4 vCPUs (AMD EPYC)."]}}